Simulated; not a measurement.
{"formula": "Sr3Rh4As4", "space_group": "Pmmm", "property": "electric field gradients and quadrupole couplings", "method": {"name": "r²SCAN", "program": "dft", "known_error": "In our tests on 74 crystals, 83 quadrupole couplings of various elements lay typically 10% from the measured ones, and within 25% four times in five, though small ones can be far off."}, "notes": ["The gradients are for atoms at rest. Vzz is the tensor's principal value of largest size. A coupling is the size of eQVzz/h, for the isotope's tabulated quadrupole moment Q (Stone, IAEA, INDC(NDS)-0833, 2021). A site's number counts its element's sites in the structure's order."], "caution": "Some of these results are doubtful; see the notes after them.", "values": {"sites": {"Sr1": {"Vzz_1e21_V_per_m2": 3.38, "asymmetry": 0.07, "isotope": "87Sr", "quadrupole_coupling_size_MHz": 25.0, "highest_NQR_line_MHz": 4.16}, "Sr2": {"Vzz_1e21_V_per_m2": 1.84, "asymmetry": 0.48, "isotope": "87Sr", "quadrupole_coupling_size_MHz": 13.6, "highest_NQR_line_MHz": 2.22}, "Rh1": {"Vzz_1e21_V_per_m2": -2.02, "asymmetry": 0.85}, "Rh2": {"Vzz_1e21_V_per_m2": 4.74, "asymmetry": 0.63}, "Rh3": {"Vzz_1e21_V_per_m2": 4.92, "asymmetry": 0.47}, "As1": {"Vzz_1e21_V_per_m2": 3.06, "asymmetry": 0.6, "Vzz_axis": "along b", "isotope": "75As", "quadrupole_coupling_size_MHz": 23.0, "highest_NQR_line_MHz": 12.2}, "As2": {"Vzz_1e21_V_per_m2": 18.5, "asymmetry": 0.2, "Vzz_axis": "along c (towards a neighbouring As)", "isotope": "75As", "quadrupole_coupling_size_MHz": 139, "highest_NQR_line_MHz": 70.1}}}, "structure": {"cell": {"a": 4.188, "b": 4.305, "c": 12.649}, "sites": [["Sr", "1a", 0, 0, 0], ["Sr", "2s", 0.5, 0, 0.2994], ["Rh", "1c", 0, 0, 0.5], ["Rh", "1h", 0.5, 0.5, 0.5], ["Rh", "2r", 0, 0.5, 0.1925], ["As", "2r", 0, 0.5, 0.3853], ["As", "2t", 0.5, 0.5, 0.1047]], "relaxed_in": "r²SCAN", "starting_structure": "a calculated one from the Open Quantum Materials Database"}, "ground_state": {"method": "r²SCAN", "program": "dft", "energy_above_hull_meV_per_atom": 56, "magnetic_order": "none"}, "notes_on_the_results": {"notes": ["By Löwdin's projections, As1's p orbital along the axis of Vzz holds 1.19 electrons, and the two across it 1.18 each on average; As2's p orbital along the axis of Vzz holds 1.02 electrons, and the two across it 1.29 each on average. These counts move charge from anions to cations, so they compare only between sites with like neighbours, and to about 0.03 electron. In our tests such counts followed large changes of a gradient, but not always those of about 10%.", "At Sr1, Sr2, Rh1, Rh2 and Rh3, a coarser mesh of k-points may change the gradient by up to a quarter, or by 0.04 × 10²¹ V/m² where it is small.", "Where the asymmetry is near 1, Vzz's sign and axis say little."]}, "run_times": {"this_property": ["r²SCAN single point with electric field gradients (11 atoms, 864 k-points): 20 s on 16 vCPUs (AMD EPYC).", "r²SCAN single point with electric field gradients (11 atoms, 378 k-points): 34 s on 4 vCPUs (AMD EPYC).", "r²SCAN single point (11 atoms, 378 k-points): 48 s on 4 vCPUs (AMD EPYC).", "Together these used 11 vCPU-minutes."]}}